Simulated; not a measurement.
{"formula": "PtCrHfO6", "space_group": "P4_2nm", "property": "electronic permittivity and Born charges", "method": {"name": "HSE06 perturbation theory, with the ions held, on the structure from r²SCAN, in its magnetic order", "program": "dft", "known_error": "In our tests of HSE06 on 15 magnetic insulators, beside four in which it gave no value or didn't finish, the electronic permittivity was typically 6% from the measured one, and no crystal's mean error was much over 10%, except in two compounds of Eu, whose values were 20 and 51% too high."}, "notes": ["The indices and the reflectance, at normal incidence, hold well below the gap and above the vibrations, and the polarisability is by Clausius and Mossotti's relation. A single permittivity is a mean over directions, and the single index and the reflectance follow from the mean electronic permittivity. The principal indices are listed lowest first, and the birefringence is their spread.", "Tensors have x along a and y in the plane of a and b, and a Born tensor is that of the atom at its site's listed position, with a row for each direction of the field. An element's sites are numbered in the structure's order.", "The structure's stability wasn't tested in HSE06.", "The values leave out spin–orbit coupling.", "The remaining notes are on the crystal's structure and ground state.", "r²SCAN can choose the wrong magnetic order, or give one to a crystal that really has none."], "caution": "Some of these results are doubtful; see the notes after them.", "values": {"electronic_permittivity": 7.1, "refractive_index": 2.66, "principal_refractive_indices": [2.651, 2.651, 2.691], "birefringence": 0.04, "reflectance_below_the_gap": 0.206, "electronic_polarisability_Å3_per_formula_unit": 15.8, "electronic_permittivity_tensor": [[7.03, 0, 0], [0, 7.03, 0], [0, 0, 7.24]], "born_charges_e": [{"site": "Pt", "mean": 3.17, "tensor": [[2.96, -0.72, 0], [-0.72, 2.96, 0], [0, 0, 3.59]]}, {"site": "Cr", "mean": 5.72, "tensor": [[5.69, -1.98, 0], [-1.98, 5.69, 0], [0, 0, 5.78]]}, {"site": "Hf", "mean": 6.27, "tensor": [[6.02, -0.47, 0], [-0.47, 6.02, 0], [0, 0, 6.76]]}, {"site": "O1", "mean": -2.48, "tensor": [[-2.2, -1.19, -0.28], [-1.19, -2.2, -0.28], [0.17, 0.17, -3.04]]}, {"site": "O2", "mean": -2.5, "tensor": [[-2.43, -1.44, -0.38], [-1.44, -2.43, -0.38], [-0.07, -0.07, -2.64]]}, {"site": "O3", "mean": -2.6, "tensor": [[-2.7, -1.87, -0.33], [-1.87, -2.7, -0.33], [0.25, 0.25, -2.38]]}]}, "structure": {"cell": {"a": 4.626, "c": 9.236}, "sites": [["Pt", "2a", 0, 0, 0], ["Cr", "2a", 0, 0, 0.3372], ["Hf", "2a", 0, 0, 0.6685], ["O", "4c", 0.1847, 0.1847, 0.173], ["O", "4c", 0.1955, 0.1955, 0.4951], ["O", "4c", 0.2086, 0.2086, 0.8366]], "relaxed_in": "r²SCAN", "starting_structure": "a calculated one from the Alexandria database"}, "ground_state": {"method": "r²SCAN", "program": "dft", "energy_above_hull_meV_per_atom": 82, "magnetic_order": "ferromagnetic"}, "notes_on_the_results": {"notes": ["Where the gap without exact exchange is narrow or closed, as it is here, HSE06's electronic permittivity can be far off.", "The remaining notes are on the crystal's structure and ground state.", "Without a U, the gap in r²SCAN of a compound with moments on an open d shell can be several times too narrow."]}, "run_times": {"this_property": ["HSE06 single point (18 atoms, 75 k-points, spin-polarised): 33 s on 16 vCPUs (AMD EPYC).", "HSE06 DFPT permittivity and Born charges with their ground state (18 atoms, 75 k-points, further k-points of its own for the field's response, spin-polarised): 5.6 min on 32 vCPUs (AMD EPYC).", "Together these used 3.1 vCPU-hours."]}}